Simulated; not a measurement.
{"formula": "KCrO2", "space_group": "R-3m", "property": "band gap", "method": {"name": "HSE06, without phonons or spin–orbit coupling", "program": "dft", "known_error": "In our tests on 44 magnetic insulators of 3d metals, HSE06 missed the measured gap, mostly an edge of absorption, by 0.7 eV on average, and was usually too wide."}, "notes": ["Whether the gap is direct is judged in the zone of the magnetic cell, which is 4 times as large as the crystal's primitive cell and folds its bands.", "Excitations within a partly filled d shell can absorb light far below this gap.", "The remaining notes are on the crystal's structure and ground state.", "r²SCAN+U can choose the wrong magnetic order, or give one to a crystal that really has none."], "caution": "The crystal's structure or ground state is in some doubt; see the notes after the results.", "structure": {"cell": {"a": 3.055, "c": 17.85}, "sites": [["K", "3a", 0, 0, 0], ["Cr", "3b", 0, 0, 0.5], ["O", "6c", 0, 0, 0.2236]], "relaxed_in": "r²SCAN+U (U = 1 eV on Cr)", "starting_structure": "a measured one from the Crystallography Open Database"}, "values": {"band_gap_eV": 4.56, "gap_type": "indirect, but nearly direct", "least_direct_gap_eV": 4.58, "sizes_of_the_largest_moments_within_atomic_spheres_μB": {"Cr": 2.51}}, "ground_state": {"method": "r²SCAN+U", "program": "dft", "energy_above_hull_meV_per_atom": 0, "band_gap_eV": 3.22, "magnetic_order": "antiferromagnetic"}, "notes_on_the_results": {"notes": ["The remaining notes are on the crystal's structure and ground state.", "The lowest calculated mixture of competing phases rests on the fitted energy of Cr, with which that metal's compounds are usually off by 0.1 eV for each of its atoms, and seldom by over 0.3. Alloys and other metal-rich compounds of Cr are left out in r²SCAN+U, and one of them might lower the mixture."]}, "run_times": {"this_property": ["HSE06 single point with band energies (16 atoms, 36 k-points, bands at 6 k-points, spin-polarised): 31 s on 16 vCPUs (AMD EPYC)."]}}